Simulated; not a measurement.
{"formula": "AgV4O10", "space_group": "P1", "property": "a calculation that gave no result", "of": {"calculation": "a switching path"}, "method": {"name": "a switching path, for the crystal as relaxed in r²SCAN+U (U = 1 eV on V)", "program": "The DFT code for the ground state"}, "notes": ["The remaining notes are on the crystal's structure and ground state.", "r²SCAN+U can choose the wrong magnetic order, or give one to a crystal that really has none.", "A U can give moments to a compound with one d electron that really has none, as it does the metal SrVO₃, and VO₂, whose ions really pair.", "With a U, an order of the d orbitals can distort a crystal far more than it really does."], "caution": "The crystal's structure or ground state is in some doubt; see the notes after the results.", "structure": {"cell": {"a": 6.078, "b": 7.241, "c": 9.528, "alpha": 69.32, "beta": 85.13, "gamma": 73.01}, "sites": [["Ag", "1a", 0, 0, 0], ["Ag", "1a", 0.0089, 0.491, 0.0026], ["V", "1a", 0.2689, 0.8458, 0.691], ["V", "1a", 0.2707, 0.3428, 0.6952], ["V", "1a", 0.3409, 0.7391, 0.3488], ["V", "1a", 0.3418, 0.2411, 0.3452], ["V", "1a", 0.6859, 0.9943, 0.691], ["V", "1a", 0.6874, 0.4919, 0.694], ["V", "1a", 0.9315, 0.0882, 0.3527], ["V", "1a", 0.9318, 0.5864, 0.3536], ["O", "1a", 0.0037, 0.8034, 0.3826], ["O", "1a", 0.0059, 0.3083, 0.3836], ["O", "1a", 0.2245, 0.2654, 0.873], ["O", "1a", 0.2273, 0.7765, 0.8682], ["O", "1a", 0.2797, 0.4842, 0.4034], ["O", "1a", 0.282, 0.9739, 0.3989], ["O", "1a", 0.3351, 0.6044, 0.6519], ["O", "1a", 0.337, 0.0942, 0.6466], ["O", "1a", 0.3486, 0.8177, 0.1713], ["O", "1a", 0.3518, 0.3259, 0.167], ["O", "1a", 0.6079, 0.2731, 0.664], ["O", "1a", 0.6095, 0.7772, 0.6646], ["O", "1a", 0.6412, 0.6326, 0.4127], ["O", "1a", 0.6477, 0.1322, 0.4124], ["O", "1a", 0.7353, 0.3997, 0.8715], ["O", "1a", 0.739, 0.9012, 0.8678], ["O", "1a", 0.9149, 0.6748, 0.172], ["O", "1a", 0.9155, 0.1752, 0.1709], ["O", "1a", 0.9628, 0.4559, 0.6221], ["O", "1a", 0.9719, 0.955, 0.6195]], "relaxed_in": "r²SCAN+U (U = 1 eV on V)", "starting_structure": "a calculated one from the Materials Project"}, "ground_state": {"method": "r²SCAN+U", "program": "dft", "energy_above_hull_meV_per_atom": 13, "magnetic_order": "antiferromagnetic", "kind_of_order_is_decided_in_this_method": false}, "notes_on_the_results": {"notes": ["The polarisation would be the change from a reference, a non-polar structure halfway to the reversed crystal, and each one that DFT was given couldn't be relaxed, or changed too far as it relaxed.", "The remaining notes are on the crystal's structure and ground state.", "The crystal's relaxation began in space group Cm with 15 atoms in the primitive cell, and didn't keep that symmetry.", "The magnetic order is undecided, since the lowest states are too close to rank with confidence.", "Against the structure on which the magnetic orders were first compared, the lowest one's relaxation strains the crystal by up to 1.5% and shifts atoms by up to 0.12 Å."]}, "run_times": {"this_calculation": ["r²SCAN+U relaxation, 2 runs (60 atoms, 36 k-points, spin-polarised): 4.4 min (33 steps) and 12 min (32 steps) on 16 vCPUs.", "r²SCAN+U single point, 2 runs (60 atoms, 60 k-points, spin-polarised): 94 s to 2.2 min each on 16 vCPUs.", "Together these used 5.4 vCPU-hours."]}}